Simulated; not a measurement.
{"formula": "LiY3Si2O8F2", "space_group": "C2/c", "property": "effective masses", "method": {"name": "r²SCAN without spin–orbit coupling or phonons, as the bare bands' conductivity masses, averaged over each edge's carriers at 300 K", "program": "The DFT code and BoltzTraP2 26.3.1", "known_error": "We have no test on bands as narrow as its holes', whose masses depend strongly on the functional, and whose real carriers often hop as small polarons, while in our tests the electrons' masses of 12 semiconductors were 8% off HSE06's."}, "notes": ["A carrier's mass is the harmonic mean over directions.", "The distance to the next band is the least at one k-point, among the states within 0.1 eV of the edge.", "A density-of-states mass gives the effective density of states at 300 K, and can lie under the conductivity mass where a band isn't parabolic.", "Coordinates of k are in the reciprocal axes of the conventional cell.", "The remaining notes are on the crystal's structure and ground state.", "The gap in r²SCAN is typically 20 to 30% too narrow, by our tests."], "values": {"electron_mass_mₑ": 1.1, "electron_masses_by_direction_mₑ": {"along b": 1.0, "at 15° from the normal to the ab plane": 1.1, "at 15° from a": 1.1}, "electron_density_of_states_mass_mₑ": 0.96, "effective_density_of_conduction_states_at_300_K_per_cm3": 2.4e+19, "conduction_bottom_at": "Γ", "distance_to_the_next_conduction_band_eV": 0.17, "hole_mass_mₑ": 5.9, "hole_masses_by_direction_mₑ": {"along c": 3.1, "normal to the bc plane": 6.8, "along b": 28}, "hole_density_of_states_mass_mₑ": 6.5, "effective_density_of_valence_states_at_300_K_per_cm3": 4.2e+20, "valence_top_at": "zone-boundary point k = (1, 0, 0)", "distance_to_the_next_valence_band_eV": 0.03}, "structure": {"cell": {"a": 17.666, "b": 4.882, "c": 11.624, "beta": 131.18}, "sites": [["Li", "4c", 0.25, 0.25, 0], ["Y", "4e", 0, 0.7147, 0.25], ["Y", "8f", 0.1237, 0.2978, 0.5917], ["Si", "8f", 0.1405, 0.2736, 0.2948], ["O", "8f", 0.036, 0.4142, 0.1401], ["O", "8f", 0.1324, 0.0579, 0.7876], ["O", "8f", 0.1495, 0.4219, 0.4298], ["O", "8f", 0.2243, 0.3954, 0.2908], ["F", "8f", 0.0748, 0.1086, 0.9792]], "relaxed_in": "r²SCAN", "starting_structure": "a measured one from the Crystallography Open Database"}, "ground_state": {"method": "r²SCAN", "program": "dft", "energy_above_hull_meV_per_atom": 0, "magnetic_order": "none"}, "run_times": {"this_property": ["r²SCAN single point with band energies, 5 runs (32 atoms, 24 k-points): from 13 s (bands at 50 k-points) to 40 s (bands at 320 k-points) on 16 vCPUs (AMD EPYC), summing to 2.5 min.", "BoltzTraP2, band interpolation and Boltzmann transport (32 atoms, 9 bands, 569 irreducible k-points): 10 s on 4 vCPUs (Intel Xeon).", "Together these used 41 vCPU-minutes."]}}